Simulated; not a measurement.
{"formula": "TiV2Sb", "space_group": "Ama2", "property": "relaxed structure and formation energy", "method": {"name": "r²SCAN", "program": "dft", "known_error": "On magnetic metals in our tests, it missed measured formation enthalpies by 0.08 eV per atom and volumes by 2% on average. Its competing phases and elements may have used any of our builds. Put on one zero, their energies agreed within 0.13 meV per atom in nine of ten, but about one magnetic run in fifty ended in another state."}, "notes": ["A learned potential took the relaxation's first steps, and DFT finished it. No distortion of lower symmetry was looked for, except any that an order of spins or orbitals brings, so the crystal may be unstable against one.", "The hull is built from a list of measured and predicted phases of these elements, in the same method. Most of those were relaxed by a learned potential and then loosely by DFT, which in a few left the potential's cell as it was.", "In our tests the cohesive energies of 22 transition metals missed by 0.4 eV per atom on average, and a compound carries its elements' errors in proportion.", "The states at the Fermi level are averaged over about 0.1 eV.", "A label such as V1 counts that element's sites, in the structure's order.", "The formation energy is relative to ω-Ti (lower in r²SCAN than its usual form), bcc V and rhombohedral Sb.", "Our list of phases has no other structure of this formula, so none was compared.", "r²SCAN can give a metal moments that are too large, or that the real one lacks, and can choose the wrong order."], "values": {"formation_energy_eV_per_atom": -0.302, "energy_above_hull_meV_per_atom": 43, "cohesive_energy_eV_per_atom": 4.45, "band_gap_eV": 0.0, "states_at_fermi_level_per_eV_per_atom": 1.06, "unenhanced_sommerfeld_coefficient_mJ_per_K2_per_mol_of_atoms": 2.51, "density_g_per_cm3": 7.11, "volume_Å3_per_atom": 15.86, "magnetic_order": "antiferromagnetic", "kind_of_order_is_decided_in_this_method": true, "net_moment_μB_per_formula_unit": 0.0, "dimensions_of_bonding": 3, "is_polar": true, "nearest_neighbours_Å": {"Ti–V": 2.51, "V–V": 2.51, "V–Sb": 2.78}, "neighbours": {"Ti": "8 V (2 at 2.51 to 2.52 and 6 at 3.05 to 3.10 Å), 4 Sb (1 at 2.80, 2 at 2.81 and 1 at 2.84 Å) and 2 Ti at 3.10 Å", "V1": "6 V (2 at 2.51 and 4 at 3.08 Å), 4 Sb (2 at 2.79 and 2 at 2.82 Å) and 4 Ti (2 at 3.05 and 2 at 3.10 Å)", "V2": "4 Ti (1 at 2.51, 1 at 2.52 and 2 at 3.07 Å), 4 Sb (1 at 2.78 and 3 at 2.81 Å) and 6 V (2 at 3.06 and 4 at 3.08 Å)", "Sb": "8 V at 2.78 to 2.82 Å and 4 Ti (1 at 2.80, 2 at 2.81 and 1 at 2.84 Å) [icosahedron]"}, "lowest_mixture_of_other_formulas": [{"formula": "V3Sb", "space_group": "Pm-3n", "share_of_atoms": 0.5, "formation_energy_eV_per_atom": -0.278, "structure_is_from": "the Materials Project"}, {"formula": "Ti2Sb", "space_group": "Cmce", "share_of_atoms": 0.375, "formation_energy_eV_per_atom": -0.551, "structure_is_from": "our own calculations"}, {"formula": "V", "share_of_atoms": 0.125}], "energy_above_that_mixture_meV_per_atom": 43}, "structure": {"cell": {"a": 5.025, "b": 7.093, "c": 7.12}, "sites": [["Ti", "4b", 0.25, 0.1275, 0], ["V", "4a", 0, 0, 0.3767], ["V", "4b", 0.25, 0.3766, 0.2524], ["Sb", "4b", 0.25, 0.2476, 0.6257]], "relaxed_in": "r²SCAN", "before_relaxation": {"source": "a calculated one from the Open Quantum Materials Database", "space_group": "Ama2", "cell": {"a": 5.018, "b": 7.072, "c": 7.079}, "sites": [["Ti", "4b", 0.25, 0.1264, 0], ["V", "4a", 0, 0, 0.3764], ["V", "4b", 0.25, 0.3749, 0.2494], ["Sb", "4b", 0.25, 0.2478, 0.6251]]}}, "notes_on_the_results": {"notes": ["Its bands and formation energy have no values with spin–orbit coupling, since the further runs for that didn't find the crystal's magnetic state again. Those runs have no gap, with the coupling or without it."]}, "run_times": {"relaxation_and_ground_state": ["The learned potential PET-OMat, first guess at the structure, which DFT may not use (8 atoms): 10 s on 4 vCPUs (AMD EPYC).", "r²SCAN single point, 5 runs (8 atoms): from 13 s (360 k-points, light settings) to 31 s (400 k-points, spin-polarised, light settings) on 4 vCPUs (AMD EPYC), summing to 1.9 min.", "r²SCAN single point, 9 runs (spin-polarised): from 15 s (8 atoms, 360 k-points, light settings) to 5.8 min (16 atoms, 200 k-points, light settings) on 16 vCPUs (AMD EPYC), summing to 9.7 min.", "r²SCAN relaxation, 2 runs (spin-polarised, 6 steps): 27 s (8 atoms, 288 k-points) and 49 s (16 atoms, 160 k-points) on 16 vCPUs (AMD EPYC).", "r²SCAN single point, 3 runs (16 atoms, spin-polarised, light settings): from 81 s (180 k-points) to 4.4 min (200 k-points) on 16 vCPUs (AMD EPYC), summing to 7.5 min.", "r²SCAN single point with band energies (16 atoms, 350 k-points, bands at 176 k-points, spin-polarised): 80 s on 16 vCPUs (AMD EPYC).", "r²SCAN single point with density of states (16 atoms, 64 k-points, 512-point k-mesh for the density of states, spin-polarised): 51 s on 16 vCPUs (AMD EPYC).", "r²SCAN+SOC single point with density of states (16 atoms, 64 k-points, 512-point k-mesh for the density of states): 96 s on 16 vCPUs (AMD EPYC).", "Together these used 6.1 vCPU-hours."]}}